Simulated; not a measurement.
{"formula": "Tl6SBr4", "space_group": "P4/mnc", "property": "large polarons", "method": {"name": "r²SCAN+rVV10, by Fröhlich's model and Feynman's solution of it, from the band masses, the Born charges and the vibrations at Γ, with the response to a field in r²SCAN", "program": "dft", "known_error": "In our tests on six simple semiconductors and halides, the electrons' coupling lay within 20% of the value that follows from measurements in five (listed by Devreese, arXiv:cond-mat/0004497) and was half of it in CuCl (whose measured phonon we took from memory), and holes, edges of d or f bands and compounds of Pb, Bi or Po weren't tested."}, "notes": ["Spin–orbit coupling is left out. Where an edge is made of the levels of Tl or Br, other than s levels, it can change that carrier's mass severalfold, and the other values change with the mass.", "Masses are in electron masses, at the polar phonons' energy from each band edge, and α is the Fröhlich coupling. The model leaves out short-range forces, which can trap a carrier whatever its α.", "The remaining notes are on the crystal's structure and ground state.", "Without spin–orbit coupling, the gap in r²SCAN+rVV10 of a halide of Tl or Pb is typically about 10% too narrow.", "With spin–orbit coupling a gap in r²SCAN+rVV10 is usually too narrow, so it needn't be nearer the real one than the gap without."], "caution": "Some of these results are doubtful; see the notes after them.", "values": {"electron_frohlich_coupling": 1.69, "electron_polaron_binding_meV": 30, "electron_polaron_mass_m_e": 0.41, "hole_frohlich_coupling": 1.91, "hole_polaron_binding_meV": 34, "hole_polaron_mass_m_e": 0.49, "mean_longitudinal_polar_phonon_meV": 17}, "structure": {"cell": {"a": 8.625, "c": 9.327}, "sites": [["Tl", "4e", 0, 0, 0.3053], ["Tl", "8h", 0.1152, 0.3219, 0], ["S", "2a", 0, 0, 0], ["Br", "8g", 0.1628, 0.6628, 0.25]], "relaxed_in": "r²SCAN+rVV10", "starting_structure": "a calculated one from the Materials Project"}, "ground_state": {"method": "r²SCAN+rVV10", "program": "dft", "energy_above_hull_meV_per_atom": 0, "magnetic_order": "none"}, "notes_on_the_results": {"notes": ["ε∞ is 6.35 and ε₀ is 19.9, and 1/ε∞ − 1/ε₀, as a mean over directions, is 0.107. The longitudinal polar modes that screen most lie between 13 and 27 meV.", "Electrons, at Γ: the conductivity mass is 0.30, and α uses ⟨√m⟩² = 0.30. Summed over the polar modes, α is 1.69, and with a mean phonon of 17 meV the length √(ħ/2mω) is 26.9 Å. The polaron is bound by 29.8 meV, and its mass is 0.41.", "Holes, at Γ: the conductivity mass is 0.30, and α uses ⟨√m⟩² = 0.38. Summed over the polar modes, α is 1.91, and with a mean phonon of 17 meV the length √(ħ/2mω) is 24.0 Å. The polaron is bound by 33.8 meV, and its mass is 0.49. With the band's anisotropy, the coupling is taken to add to the polaron's mass as α = 2.45 would in a round band. By direction and band, the masses run from about 0.13 to 0.82 or more, so one mass stands for them only roughly.", "The lowest vibration at Γ, at 16 cm⁻¹, is too near zero to tell whether the crystal would distort."]}, "run_times": {"this_property": ["r²SCAN+rVV10 finite-difference Γ-point phonons with their ground state (22 atoms, 36 k-points): 2.0 min on 16 vCPUs (AMD EPYC).", "r²SCAN DFPT permittivity and Born charges with their ground state (22 atoms, 36 k-points, 5×5×5 k-mesh for the density and further k-points of its own for the field's response): 1.9 min on 16 vCPUs (AMD EPYC).", "r²SCAN+rVV10 single point with band energies (22 atoms, 3×3×3 k-mesh, bands at 49 k-points): 19 s on 16 vCPUs (AMD EPYC).", "Together these used 67 vCPU-minutes."]}}